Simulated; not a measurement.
{"formula": "BaAg2BiS4", "space_group": "I-42m", "property": "plasma frequency and Fermi velocity", "method": {"name": "r²SCAN+rVV10", "program": "The DFT code and BoltzTraP2 26.3.1", "known_error": "In our tests on 28 metals, its plasma frequencies missed the measured ones by 13% in the median and were mostly too high, most of all in the magnets Fe and FeSn, at 1.7 and 2.6 times the measured."}, "notes": ["BoltzTraP2 interpolated the bands from 268 irreducible k-points. The sums over the Fermi surface are at 300 K, without spin–orbit coupling. The plasma frequency is Drude's, unscreened. All electrons are taken to have one mean free path λ, which isn't calculated. Correlations that make electrons heavier are left out."], "values": {"plasma_frequency_eV": 2.53, "rms_fermi_velocity_1e5_m_per_s": 5.02, "resistivity_times_mean_free_path_1e-16_ohm_m2": 41.2, "lowest_plasma_frequency_eV": 0.65, "highest_plasma_frequency_eV": 3.06, "resistivity_times_mean_free_path_along_best_axis_1e-16_ohm_m2": 28.3, "resistivity_times_mean_free_path_along_worst_axis_1e-16_ohm_m2": 458}, "structure": {"cell": {"a": 7.046, "c": 8.01}, "sites": [["Ag", "4d", 0, 0.5, 0.25], ["Ba", "2a", 0, 0, 0], ["Bi", "2b", 0, 0, 0.5], ["S", "8i", 0.2174, 0.2174, 0.2928]], "relaxed_in": "r²SCAN+rVV10", "starting_structure": "a calculated one from the Alexandria database"}, "ground_state": {"method": "r²SCAN+rVV10", "program": "dft", "energy_above_hull_meV_per_atom": 90, "magnetic_order": "none"}, "notes_on_the_results": {"notes": ["The plasma frequency is 3.06 eV in the ab plane and 0.65 along c, with a root mean square of 2.53. On their own k-mesh, these sums have 0.24 states per eV and atom at the Fermi level.", "The resistivity times λ is 28.3 × 10⁻¹⁶ Ω m² in the ab plane and 458 along c, with a harmonic mean of 41.2."]}, "run_times": {"this_property": ["r²SCAN+rVV10 single point with band energies (8 atoms, 6×6×6 k-mesh, bands at 46 k-points): 24 s on 4 vCPUs (AMD EPYC).", "r²SCAN+rVV10 single point with band energies, 4 runs (8 atoms, 6×6×6 k-mesh): from 12 s (bands at 268 k-points) to 26 s (bands at 320 k-points) on 16 vCPUs (AMD EPYC), summing to 76 s.", "BoltzTraP2, band interpolation and Boltzmann transport, 3 runs (8 atoms, 2 bands): from 3 s (46 irreducible k-points) to 3 s (268 irreducible k-points) on 4 vCPUs (Intel Xeon), summing to 9 s.", "Together these used 22 vCPU-minutes."]}}